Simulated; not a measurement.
{"formula": "CsHSeO4", "space_group": "P2_1/c", "property": "band gap under pressure", "method": {"name": "r²SCAN, from cells of slightly less and more volume with the shape and atoms relaxed, at 0 K", "program": "dft", "known_error": "In our tests of r²SCAN on nine mostly stiff crystals without moments, the gap's dE/d ln V was on average 1.0 eV from the measured one and its dE/dP 7 meV per GPa, though a soft crystal's error per GPa can be many times that."}, "notes": ["The remaining notes are on the crystal's structure and ground state.", "The gap in r²SCAN is typically 20 to 30% too narrow, by our tests."], "values": {"gap_slope_with_pressure_meV_per_GPa": 71.7, "gap_slope_with_log_volume_eV": -1.11, "least_direct_gap_slope_with_log_volume_eV": -1.14, "hydrostatic_bulk_modulus_GPa": 15.5}, "structure": {"cell": {"a": 8.008, "b": 8.534, "c": 7.765, "beta": 111.24}, "sites": [["Cs", "4e", 0.2082, 0.1285, 0.2075], ["H", "4e", 0.3915, 0.7065, 0.9656], ["Se", "4e", 0.2548, 0.627, 0.2237], ["O", "4e", 0.1097, 0.734, 0.6396], ["O", "4e", 0.1779, 0.0177, 0.8078], ["O", "4e", 0.3516, 0.5671, 0.0817], ["O", "4e", 0.4358, 0.7097, 0.4003]], "relaxed_in": "r²SCAN", "starting_structure": "a calculated one from the Materials Project"}, "ground_state": {"method": "r²SCAN", "program": "dft", "energy_above_hull_meV_per_atom": 0, "band_gap_eV": 4.7, "magnetic_order": "none"}, "notes_on_the_results": {"notes": ["With 2% less and more volume (steps of 0.02 in ln V), and the shape and atoms relaxed, the pressure changes by +0.33 and −0.29 GPa, which is a bulk modulus of 15.5 GPa. Each 1% of volume changes a by 0.20%, b by 0.15% and c by 0.53%, and the angles too.", "The r²SCAN gap changes by +23 meV when squeezed and by −21 meV when stretched, so dE/d ln V is −1.11 eV and dE/dP is 71.7 meV per GPa.", "The least direct gap changes by +23 meV when squeezed and by −23 meV when stretched, so its dE/d ln V is −1.14 eV and its dE/dP is 73.1 meV per GPa."]}, "run_times": {"this_property": ["r²SCAN relaxation in a fixed cell, 7 runs (28 atoms, 72 k-points): from 17 s (2 steps) to 45 s (9 steps) on 16 vCPUs (AMD EPYC), summing to 3.8 min.", "r²SCAN single point with band energies, 3 runs (28 atoms, 3×3×3 k-mesh, bands at 33 k-points): 10 to 11 s each on 16 vCPUs (AMD EPYC), summing to 31 s.", "Together these used 70 vCPU-minutes."]}}